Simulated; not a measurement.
{"formula": "Ga2SbP", "space_group": "I-42d", "property": "point defect", "of": {"defect": "C on P's site"}, "method": {"name": "r²SCAN supercell at one k-point, searched from several starting structures in PBEsol, corrected for its size, and set against HSE06's band edges", "program": "VASP 6.6.1, with our DFT code for the band edges and the permittivity, and pydefect 0.10.1 for the correction", "known_error": "Twenty-four acceptors' levels were 0.26 eV from measured ones on average, and mostly too deep; formation energies were 0.5 eV off for Schottky and Frenkel pairs, nearly all in halides, and a like calculation of neutral oxygen vacancies was 0.8 eV off."}, "notes": ["Charges from +1 to −1 were calculated, in a supercell of 48 atoms whose images lie 10.8 Å apart. There, at one mean-value k-point, away from Γ, VASP relaxed ten defect structures with PBEsol, and then, with r²SCAN, the best at each charge that the defect held. A relaxation stops, often at its first step in the second functional, once it is predicted to gain under 4 meV more in the first or 8 meV in the second, and that gain is counted. One that runs out of steps may have up to 50 meV left. The size correction (after Kumagai and Oba) uses a static permittivity of 14.0.", "Only the nearest neighbours are listed, so longer bonds may be left out.", "The remaining notes are on the crystal's structure and ground state.", "The gap in r²SCAN is typically 20 to 30% too narrow, by our tests.", "With spin–orbit coupling a gap in r²SCAN is usually too narrow, so it needn't be nearer the real one than the gap without."], "caution": "Some of these results are doubtful; see the notes after them.", "values": {"host_band_gap_eV": 1.6, "stable_charges": [0, -1], "transition_levels": [{"charges": "0/-1", "above_valence_band_eV": 0.03, "below_conduction_band_eV": 1.57, "kind": "shallow acceptor"}], "formation_energy_with_fermi_level_at_valence_band_top_eV": {"0": 2.03, "-1": 2.05}, "formation_energy_with_fermi_level_in_mid_gap_eV": 1.25, "growth_for_these_energies": {"favours_the_defect": "most", "chemical_potentials_from_elements_at_0_K_eV": {"C": 0.0, "P": -1.05}, "in_equilibrium_with": ["the phases into which the crystal would decompose, in its place", "elemental C", "elemental Ga", "solid GaP from the Materials Project"]}}, "structure": {"cell": {"a": 5.795, "c": 11.494}, "sites": [["Ga", "8d", 0.2872, 0.25, 0.125], ["Sb", "4a", 0, 0, 0], ["P", "4b", 0, 0, 0.5]], "relaxed_in": "r²SCAN", "starting_structure": "a calculated one from the Alexandria database"}, "ground_state": {"method": "r²SCAN", "program": "our DFT code", "energy_above_hull_meV_per_atom": 37, "magnetic_order": "none"}, "notes_on_the_results": {"notes": ["Aligned by the mean electrostatic potential, HSE06's valence-band top lies 0.19 eV below r²SCAN's, and its conduction-band bottom 0.19 eV above r²SCAN's, whose gap is 1.21 eV with the supercell's settings. These values leave out spin–orbit coupling, which narrows the ground state's gap by 0.10 eV. Unless it is said below, a deep level stays put while those edges move, so its depth changes by that edge's shift.", "The level (0/−1) is shallow: no deeper state of its hole was found by a search that began in PBEsol, and a hydrogen-like model with a calculated band mass of 0.39 free-electron masses binds it by roughly 0.027 eV.", "At a charge of −1, it has 4 Ga at 2.04 Å, where P had 4 Ga at 2.38 Å.", "These energies put the crystal 37 meV per atom above its competing phases of other formulas, so it is taken as level with them, which narrows the chemical potentials' range or fixes them.", "With the Fermi level at the valence-band top, the formation energy is 4.44 eV at a charge of +1. By these runs that charge is never stable, and in a larger cell the defect may not keep it."]}, "run_times": {"this_property": ["Our DFT code, r²SCAN single point (8 atoms, 75 k-points): 10 s on 4 vCPUs (Intel Xeon Platinum 8259CL).", "Our DFT code, HSE06 single point with band energies (8 atoms, 75 k-points, bands at 3 k-points): 62 s on 16 vCPUs (Intel Xeon).", "Our DFT code, r²SCAN single point with band energies (8 atoms, 5×5×5 k-mesh, bands at 4 k-points): 13 s on 4 vCPUs (Intel Xeon Platinum 8259CL).", "Our DFT code, r²SCAN DFPT Γ-point phonons, permittivity and Born charges with their ground state (8 atoms, 147 k-points, 9×9×9 k-mesh for the density and further k-points of its own for the field's response): 66 s on 16 vCPUs (AMD EPYC).", "pydefect, finite-size charge corrections, 9 runs: 2 to 3 s each on 4 vCPUs (Intel Xeon), summing to 21 s.", "Its runs, timed or not, include those on the perfect crystal, and any on an element, but not those behind its hull of competing phases."]}}